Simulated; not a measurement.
{"formula": "CaPdAgGe2", "space_group": "I-4m2", "property": "plasma frequency and Fermi velocity", "method": {"name": "r²SCAN", "program": "The DFT code and BoltzTraP2 26.3.1", "known_error": "In our tests on 28 metals, its plasma frequencies missed the measured ones by 13% in the median and were mostly too high, most of all in the magnets Fe and FeSn, at 1.7 and 2.6 times the measured."}, "notes": ["BoltzTraP2 interpolated the bands from 180 irreducible k-points. The sums over the Fermi surface are at 300 K, without spin–orbit coupling. The plasma frequency is Drude's, unscreened. All electrons are taken to have one mean free path λ, which isn't calculated. Correlations that make electrons heavier are left out."], "values": {"plasma_frequency_eV": 5.28, "rms_fermi_velocity_1e5_m_per_s": 6.99, "resistivity_times_mean_free_path_1e-16_ohm_m2": 13.3, "lowest_plasma_frequency_eV": 4.79, "highest_plasma_frequency_eV": 6.14, "resistivity_times_mean_free_path_along_best_axis_1e-16_ohm_m2": 10.6, "resistivity_times_mean_free_path_along_worst_axis_1e-16_ohm_m2": 15.2}, "structure": {"cell": {"a": 4.33, "c": 10.39}, "sites": [["Ca", "2a", 0, 0, 0], ["Pd", "2c", 0, 0.5, 0.25], ["Ag", "2d", 0, 0.5, 0.75], ["Ge", "4e", 0, 0, 0.3826]], "relaxed_in": "r²SCAN", "starting_structure": "a calculated one from the Alexandria database"}, "ground_state": {"method": "r²SCAN", "program": "dft", "energy_above_hull_meV_per_atom": 44, "magnetic_order": "none"}, "notes_on_the_results": {"notes": ["The plasma frequency is 4.79 eV in the ab plane and 6.14 along c, with a root mean square of 5.28. On their own k-mesh, these sums have 0.43 states per eV and atom at the Fermi level.", "The resistivity times λ is 15.2 × 10⁻¹⁶ Ω m² in the ab plane and 10.6 along c, with a harmonic mean of 13.3."]}, "run_times": {"this_property": ["r²SCAN single point with band energies, 3 runs (5 atoms, 512 k-points): from 20 s (bands at 89 k-points) to 37 s (bands at 320 k-points) on 4 vCPUs (AMD EPYC), summing to 82 s.", "BoltzTraP2, band interpolation and Boltzmann transport, 2 runs (5 atoms, 4 bands): 10 s (89 irreducible k-points) and 10 s (180 irreducible k-points) on 4 vCPUs (AMD EPYC).", "Together these used 6.8 vCPU-minutes."]}}